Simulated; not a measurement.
{"formula": "YPtAl3", "space_group": "Pnma", "property": "plasma frequency and Fermi velocity", "method": {"name": "r²SCAN", "program": "The DFT code and BoltzTraP2 26.3.1", "known_error": "In our tests on 28 metals, its plasma frequencies missed the measured ones by 13% in the median and were mostly too high, most of all in the magnets Fe and FeSn, at 1.7 and 2.6 times the measured."}, "notes": ["BoltzTraP2 interpolated the bands from 4554 irreducible k-points. The sums over the Fermi surface are at 300 K, without spin–orbit coupling. The plasma frequency is Drude's, unscreened. All electrons are taken to have one mean free path λ, which isn't calculated. Correlations that make electrons heavier are left out."], "values": {"plasma_frequency_eV": 3.54, "rms_fermi_velocity_1e5_m_per_s": 5.08, "resistivity_times_mean_free_path_1e-16_ohm_m2": 20.9, "lowest_plasma_frequency_eV": 2.4, "highest_plasma_frequency_eV": 4.94, "resistivity_times_mean_free_path_along_best_axis_1e-16_ohm_m2": 10.9, "resistivity_times_mean_free_path_along_worst_axis_1e-16_ohm_m2": 45.7}, "structure": {"cell": {"a": 8.309, "b": 4.175, "c": 10.867}, "sites": [["Y", "4c", 0.1879, 0.25, 0.0136], ["Pt", "4c", 0.1035, 0.25, 0.3559], ["Al", "4c", 0.059, 0.25, 0.586], ["Al", "4c", 0.3556, 0.25, 0.7184], ["Al", "4c", 0.389, 0.25, 0.2968]], "relaxed_in": "r²SCAN", "starting_structure": "a calculated one from the Alexandria database"}, "ground_state": {"method": "r²SCAN", "program": "dft", "energy_above_hull_meV_per_atom": 62, "magnetic_order": "none"}, "notes_on_the_results": {"notes": ["The plasma frequency is 4.94 eV along b, 2.74 along a and 2.40 along c, with a root mean square of 3.54. On their own k-mesh, these sums have 0.35 states per eV and atom at the Fermi level.", "The resistivity times λ is 10.9 × 10⁻¹⁶ Ω m² along b, 33.5 along a and 45.7 along c, with a harmonic mean of 20.9."]}, "run_times": {"this_property": ["r²SCAN single point with band energies, 16 runs (20 atoms, 120 k-points): from 16 s (bands at 320 k-points) to 2.4 min (bands at 911 k-points) on 16 vCPUs, summing to 16 min.", "BoltzTraP2, band interpolation and Boltzmann transport, 5 runs (20 atoms): from 4 s (12 bands, 256 irreducible k-points) to 19 s (12 bands, 1,720 irreducible k-points) on 4 vCPUs (AMD EPYC), summing to 40 s.", "BoltzTraP2, band interpolation and Boltzmann transport (20 atoms, 12 bands, 4,554 irreducible k-points): 78 s on 32 vCPUs (AMD EPYC).", "Together these used 4.9 vCPU-hours."]}}